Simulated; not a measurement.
{"film": "amorphous In–Zn oxide (In:Zn = 2:1)", "defect": "one added H", "method": "Plane-wave PAW DFT in VASP 6.6.1, with the potentials In_d, Ga_d_GW, Zn, O and H, at 450 eV, in a periodic amorphous cell of about 72 metal atoms, made self-consistent at the one k-point (¼, ¼, ¼). Each run begins with a rough one in PBEsol, which in a charged cell gives a BRMIX warning, as it starts from neutral atoms. Every run is a single point at a structure that r²SCAN relaxed in our DFT code, in a cell that a learned potential had quenched. A defect's structure is a minimum from a search about one site. It needn't be the lowest there, nor its charge the stable one. The cell has one defect for about 100 O, and a uniform background cancels any charge. Its O are matched to the perfect film's by the least movement, which also names any vacant site, and a distance from the defect is from the nearest of that site and its H. r²SCAN and LAK are meta-GGAs, and HSE06 is a screened hybrid. A quadrupole coupling, as NMR sees it, is C_Q = eQV_zz/h, where V_zz is the largest principal value in size of the electric field gradient at the nucleus, with the atoms at rest and no spin. η is that tensor's asymmetry, from 0 to 1, and near 1 the sign of C_Q means little. Q is 2.85783 for ²H, −25.58 for ¹⁷O, 772 for ¹¹⁵In, 107 for ⁷¹Ga and 122 for ⁶⁷Zn, in mb (Pyykkö, Mol. Phys. 116, 1328, 2018), the last good to 8%. The cores are frozen, so their polarisation is left out. The atoms described are any H, any hydroxyl's O, the nearest metal to any H on metal and, where electrons are trapped, the nearby metal or pair of metals whose spheres gain most s electrons in r²SCAN. Beside an H, those must also match the metals that hold the electrons in our DFT code. If that leaves no O or no metal, the most changed one is added, which is that within 4 Å whose 1s level the defect moves most, up or down. In, Ga and Zn count as bonded to O within 2.65, 2.35 and 2.5 Å, and to H within 2.45, 2.2 and 2.25, and H to O within 1.3.", "film's_making": "The film is modelled by 8 cubic, periodic and stoichiometric cells of 168 atoms, with no surface and no hydrogen of their own. A learned potential cooled each from a melt, at 30 K/ps from 1,900 to 700 K, at no pressure. Most compositions were cooled more slowly, but those like this one then tend to crystallise. r²SCAN relaxed the cells to zero pressure, though a cube keeps a shear stress of about 1 GPa, and aged them: it put a vacancy (neutral, and +2) or a proton at each O, or a hydride beside each metal atom, relaxed, undid that and relaxed again, and kept any form that was over 0.04 eV lower with no O–O or metal–metal bond. A wider search can still find lower ones. A sputtered or ALD film isn't made so, and its structure may differ.", "known_errors": "Against PySCF's r²SCAN with all electrons in 11 small molecules, the gradients at In, Ga and Zn were on average 10 to 12% too small with the usual potentials, and 2 to 4% with semicore ones, which free the next s and p shells. With either they were about 4% too small at O, and 3% too large at H. In four cells of amorphous InGaZnO₄, semicore potentials raised In's by 10%, Ga's by 9% and Zn's by 4%. No value here is corrected for that. In five defects' cells with the usual potentials, a cutoff of 600 eV or four k-points moved an element's in r²SCAN by under 1% on average. No larger cell was tried, and no second code has repeated a film.", "lab_check": "Against seven measured couplings of Zn, Ga and O in crystalline oxides and hydroxides, r²SCAN's median miss was 20%, which misses our bar of 15%, LAK's 20% and HSE06's 18%. r²SCAN's were 20 to 26% too small at three Ga, 43% at the one Zn, and up to 17% too large at three O. With semicore potentials, which we tried afterwards, its median miss was 18%. We found none at In or H, or in a film.", "series": "Quadrupole couplings: added H atoms in amorphous In–Zn oxide (In:Zn = 2:1)", "cell": {"name": "cell 2, site 156", "atoms_with_no_defect": "In48 Zn24 O96", "side_Å": 13.0, "film's_density_g/cm³": 6.48}, "charge": "−1", "hydrogen_is": "H on metal", "atoms_within_4_Å_of_the_defect_or_described_below,_by_their_numbers_in_this_cell,_xyz_in_Å": "H 168: 0.00 0.00 0.00; Zn 66: 0.10 0.77 1.46; In 14: 1.53 -1.01 -0.68; O 126: 0.31 -2.41 0.33; O 156: -1.78 1.10 -1.31; O 145: 0.33 2.51 0.70; Zn 69: -1.43 -2.28 -0.51; O 107: 0.68 -0.69 -2.63; O 138: 2.74 0.57 0.21; In 9: -2.65 0.75 0.65; O 153: 1.29 -0.20 2.59; O 74: -1.58 1.05 2.37; O 123: -2.92 -1.25 0.01; In 31: -0.42 2.84 -1.46; O 111: 1.63 2.25 -1.68; In 43: -1.36 -0.19 -2.99; In 3: 0.39 -2.21 2.42; In 24: 2.37 2.68 0.38; O 84: -1.64 -1.75 3.04; O 150: -1.69 -2.31 -2.63; In 37: 3.37 -0.67 1.83", "about_this_form": ["This form came from a search for H on metal, which usually isn't the lowest at this charge: in r²SCAN a hydroxyl beside a metal–metal bond is often lower."], "nuclei": [{"nucleus": "²H of atom 168", "is": "an H on metal", "neighbours_(and_how_many_O_each_metal_has)": "Zn at 1.66 Å (3 O), In at 1.96 Å (4 O); nearest O at 2.45 and 2.47 Å", "C_Q_MHz": {"r²SCAN": 0.053, "LAK": 0.054, "HSE06": 0.055}, "η": {"r²SCAN": 0.44, "LAK": 0.45, "HSE06": 0.45}}, {"nucleus": "¹⁷O of atom 126", "is": "the most changed O within 4 Å", "neighbours_(and_how_many_O_each_metal_has)": "Zn at 1.93 Å (4 O), In at 2.10 Å (5 O), In at 2.11 Å (4 O)", "from_the_defect_Å": 2.45, "in_the_perfect_film": "Zn at 1.99 Å (4 O), In at 2.10 Å (5 O), Zn at 2.12 Å (4 O), In at 2.23 Å (6 O)", "moved_from_there_Å": 1.23, "in_the_perfect_film_in_r²SCAN": {"C_Q_MHz": 2.03, "η": 0.41}, "C_Q_MHz": {"r²SCAN": 5.18, "LAK": 4.83, "HSE06": 5.41}, "η": {"r²SCAN": 0.49, "LAK": 0.52, "HSE06": 0.51}}, {"nucleus": "⁶⁷Zn of atom 66", "is": "the nearest metal to an H on metal", "neighbours": "O at 1.91, 1.91 and 1.93 Å; H at 1.66 Å; nearest metal In at 2.87 Å", "from_the_defect_Å": 1.66, "in_the_perfect_film": "O at 1.90, 1.92, 1.94 and 2.12 Å; nearest metal In at 2.86 Å", "moved_from_there_Å": 0.17, "in_the_perfect_film_in_r²SCAN": {"C_Q_MHz": 21.1, "η": 0.62}, "C_Q_MHz": {"r²SCAN": 16.5, "LAK": 16.5, "HSE06": 16.7}, "η": {"r²SCAN": 0.54, "LAK": 0.54, "HSE06": 0.51}}], "other_atoms_within_4_Å": {"columns": "the atom (and its neighbours), its distance from the defect in Å, C_Q in MHz in the perfect film in r²SCAN, the same here in r²SCAN, LAK and HSE06, and η here in r²SCAN", "rows": ["In 14 (4 O and 1 H, was 5 O) 1.96 303 -213 -210 -225 0.17", "O 156 (In3Zn) 2.47 2.30 2.82 2.74 2.97 0.73", "O 145 (In3Zn) 2.62 -0.90 0.63 0.63 0.62 0.40", "Zn 69 (4 O) 2.74 24.2 32.7 33.2 33.1 0.56", "O 107 (In3Zn) 2.80 -2.62 -1.99 -1.89 -2.12 0.38", "O 138 (In4) 2.81 -1.85 -2.35 -2.21 -2.45 0.11", "In 9 (5 O) 2.83 -138 150 149 158 0.90", "O 153 (In3Zn) 2.90 -1.96 -1.88 -1.79 -2.03 0.94", "O 74 (InZn2) 3.04 -4.97 -4.81 -4.60 -5.04 0.81", "O 123 (In2Zn) 3.17 2.63 2.80 2.47 3.03 0.26", "In 31 (6 O) 3.22 -208 -215 -213 -227 0.25", "O 111 (In4) 3.25 4.22 4.12 3.97 4.24 0.40", "In 43 (6 O) 3.29 93 111 111 117 0.47", "In 3 (5 O, was 6 O) 3.30 211 162 -161 -173 1.00", "In 24 (6 O) 3.60 -171 -167 -166 -176 0.84", "O 84 (In3Zn) 3.87 2.27 2.09 1.90 2.28 0.66", "O 150 (In3Zn) 3.89 2.76 3.18 2.98 3.39 0.36", "In 37 (5 O) 3.90 218 -202 -201 -216 0.47"]}, "run_times": ["r²SCAN ground state, with core levels and field gradients, in VASP, 2 runs (168 to 169 atoms): 437 to 731 s each on 16 vCPUs (AMD EPYC, Intel Xeon).", "LAK ground state, with core levels and field gradients, in VASP (169 atoms): 511 s on 16 vCPUs (Intel Xeon).", "HSE06 ground state, with core levels and field gradients, in VASP (169 atoms): 2,334 s on 16 vCPUs (Intel Xeon)."]}